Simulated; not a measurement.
{"property": "binding of a point defect to a dislocation", "host": "GaAs", "host_structure": "zinc-blende", "dislocation": "90° Shockley partial", "burgers_vector": "1/6⟨112⟩, 2.31 Å long", "line": "⟨110⟩", "glide_plane": "{111}", "core": "As core", "form": "glide set, with the double-period reconstruction", "defect": "Si in place of Ga", "series": ["Substitutes for Ga, and its vacancy, at the 90° Shockley partial (As core; double period) in GaAs, by defect", "Si in place of Ga at the dislocations of GaAs, by dislocation"], "definition": "The defect's energy in the perfect crystal less that at its best place found at the core, each over the same cell without it, so that a positive value means attraction. The defect is defined by the atoms added and removed, and may take any shape. The main value has the Fermi level at the middle of each method's own gap, and on each side the charge that HSE06 makes stable there, among those found. The cores' own bands keep their filling.", "cell": "A periodic cell of 576 atoms, 16.0 Å long along the line, has two straight dislocations of opposite sign, joined by a ribbon of intrinsic stacking fault. Each lies 20 Å from the nearest other, and the cell was strained to cancel its mean stress, except along the line. The two cores are chemically unlike, and can carry opposite charges, which shifts each one's electrostatic potential. One dislocation takes the defect.", "method": "Plane-wave PAW DFT in our DFT code, at 0 K, with no vibrations or spin–orbit coupling. Every run has a cutoff of 330 eV (the middle of its fade, and below the program's default for many elements), with our DFT code's larger frozen core for As, and Gaussian smearing of 0.01 eV. r²SCAN relaxed the structures, at its own lattice. The values in HSE06 and a dielectric-dependent r²SCAN hybrid (8.6% exact exchange, which is 1/ε∞ in r²SCAN) are single points on those. Each supercell's energy follows our DFT code's search for lower electronic states, magnetic ones included. The reference is a perfect supercell of 576 atoms with the same length along the line. Forces are under 0.02 eV/Å, at the k-point (¼, ¼, ¼). Charged cells have Kumagai and Oba's correction, with r²SCAN's static permittivity (a mean of 13.7), and the two cells are aligned by the potential at the atoms farthest from the cores. A charge counts only where our own test finds its carriers bound to the defect, and not spread through the cell or along a core. A carrier that only a hybrid's own relaxation would trap is missed.", "search": "At the core the learned potential PET-MAD made 65 relaxations, from unlike sites and from random leaps. At each charge of the main search another learned potential relaxed 45 starts. DFT relaxed 49 structures: the lowest of those and some sites picked for their strain or bonding, and at other charges its own lowest and some with a bond opened, and some in or beside the form in which the clean core traps a pair of carriers, and some from forms that were found for like defects or in other cells. The perfect crystal was searched likewise, with 6 in DFT.", "known_errors": "This kind of calculation missed its small check against measurements. In Si, r²SCAN binds neutral O 44% and neutral B 90% more strongly than measured, and neutral Au 53% more weakly, though measurements average over sites. A weaker check of sites, mostly against images of nitride alloys, passed with 9 of 10: in eight cases in GaN, AlN and diamond (four from one experiment) r²SCAN puts the solute on the observed side of the core, as its size alone would, and in GaN it picks the dislocation that gathers more Al, but not the one that gathers more Mg. Binding energies in other hosts, and the charge levels, are unchecked. In 15 repeats, a cell with 1.8 times the atoms changed r²SCAN's binding by 0.025 eV (3%) on average, and by up to 0.08 eV (20%) for a charged dopant in GaAs. In 5, a longer line changed it by 0.016 eV (1%) on average. In 29 random cases, two searches from different seeds, one twice as wide and neither with exchanges of atoms, gave main values within 0.05 eV in 25. For a vacancy and an interstitial in SiC they differed by 0.6 and 0.7 eV (19 and 66%). In 6 cases the energy at some charge differed by over 0.1 eV, so the other charges and the levels are less sure. On 67 bindings in 14 semiconductors, r²SCAN in VASP differed by 0.024 eV (2%) on average, and at most by 0.18 eV (43%), for Cu in InP. That leaves out five in which VASP ended in another spin state, and those in which it gave no value. In 58 tests of r²SCAN, PBEsol and RPBE on small cells, these settings gave forces within 0.5% of those at 600 eV with the default cores.", "doubts": ["A charged defect's binding here includes the electrostatic potential of a charged line, which depends on the distance to the other core, and in a real crystal on its screening.", "Some of these results are doubtful; see the notes after them."], "charge": {"at_the_core": -1, "in_the_perfect_crystal": 1}, "binding_energy_eV": {"r²SCAN": 0.48, "HSE06": 0.38, "dielectric-dependent r²SCAN hybrid": 0.5}, "agreement": "All find attraction. They span 0.12 eV, or 26% of their mean size.", "by_charge": {"+1": {"r²SCAN at the core": "4 As at 2.35–2.38 Å, 0.0 μB", "r²SCAN in the perfect crystal": "4 As at 2.40 Å, 0.0 μB", "binding_eV": {"r²SCAN": 0.04, "HSE06": 0.04}}, "0": {"r²SCAN at the core": "4 As at 2.37–2.39 Å, 1.0 μB", "r²SCAN in the perfect crystal": "leaves electrons in a band"}, "−1": {"r²SCAN at the core": "4 As at 2.33–2.40 Å, 0.0 μB", "r²SCAN in the perfect crystal": "3 As at 2.40 Å, 0.0 μB, and metastable, as freeing carriers to a band gains 1.30 eV"}, "−2": {"r²SCAN at the core": "4 As at 2.33–2.39 Å, 1.0 μB", "r²SCAN in the perfect crystal": "not calculated"}, "−3": {"r²SCAN at the core": "4 As at 2.33–2.39 Å, 0.0 μB", "r²SCAN in the perfect crystal": "not calculated"}}, "charge_levels": {"about": "Transitions between the charges that count, in eV above the perfect crystal's valence edge, so with no shallow, hydrogen-like ones. HSE06 has only the charges that r²SCAN makes stable, or nearly so, in or near its gap, at the core or in the crystal. The core's are given only within the window in which the clean core stays neutral, as judged by the clean array's bands and by opening a bond to trap two carriers. Here it's narrowed by a deeper trap, which separate runs found by relaxing a guest's charged form without the guest.", "r²SCAN": {"crystal's_gap": 0.96, "in_the_perfect_crystal": "none found", "window": [0.2, 0.51], "at_the_core": {"+1/−1": 0.26, "−1/−3": 0.47}, "binding_eV_with_the_Fermi_level_at_the_window's_ends": [0.04, 0.61]}, "HSE06": {"crystal's_gap": 1.36, "in_the_perfect_crystal": "none found", "window": [0.25, 0.78], "at_the_core": {"+1/−1": 0.51, "−1/−3": 0.72}, "binding_eV_with_the_Fermi_level_at_the_window's_ends": [0.04, 0.69]}}, "by_place": {"about": "r²SCAN's binding at each unlike place that it relaxed, with the charge +1 there and in the perfect crystal. It leaves out 2 where the defect didn't hold that charge or the other dislocation changed, which may be lower.", "columns": ["x from the core's middle (Å)", "y", "the clean site's volume (% over the crystal's)", "nearest atoms", "binding (eV)"], "rows": [[-2.1, -6.2, -3.8, "4 As at 2.35–2.38 Å", 0.04], [-11.3, -9.4, 0.1, "4 As at 2.39–2.40 Å", 0.0, "between the dislocations"], [3.5, -3.0, -2.1, "4 As at 2.35–2.41 Å", -0.08], [-3.1, -3.0, -3.6, "4 As at 2.35–2.40 Å", -0.08], [4.3, 0.4, -2.2, "4 As at 2.36–2.43 Å", -0.16], [1.0, 0.5, 3.0, "4 As at 2.38–2.46 Å", -0.45], [2.6, 3.7, 6.0, "4 As at 2.40–2.51 Å", -0.49]]}, "structures_in_r²SCAN": {"about": "Of the main states. Atoms are given in Å from the guest, with z along the line, and at the core y normal to {111}. The crystal's nearest neighbours are 2.45 Å apart. A Löwdin charge depends on its basis, and suits only a comparison of the two places.", "clean_core": {"period_ang": 8.02, "in_8.02_ang_of_line": {"rings_of_3_4_5_or_7_atoms": {"5": 4, "7": 8}, "atoms_without_their_four_usual_neighbours": {"As bonded to 1 As and 3 Ga": 4}}, "shortest_and_longest_bonds_ang": {"Ga–As": [2.39, 2.58], "As–As": [2.51, 2.51]}, "least_and_greatest_bond_angle_deg": [94, 133]}, "at_the_core": {"ang_from_the_core's_middle": 2.8, "side": "the extra half-plane's (compressed)", "clean_site's_Voronoi_volume_percent_over_the_crystal's": -1.3, "clean_site's_neighbours": {"As": 4}, "electron's_potential_energy_at_the_clean_site_over_the_far_atoms'_eV": -0.23, "nearest_atoms": "4 As at 2.33–2.40 Å", "ang_off_its_site": 0.21, "host_atoms_that_moved_over_0.3_bonds": 4, "Lowdin_charge_e": 0.37, "moment_added_to_the_cell_muB": 0.0, "charge_correction_eV": 0.05, "atoms": ["Si 0.00 0.00 0.00", "As 0.43 2.29 0.06", "As -2.22 -0.84 -0.07", "As 1.04 -0.84 1.98", "As 1.13 -0.83 -1.95", "Ga -0.75 3.23 -1.85", "Ga 3.33 0.08 1.91", "Ga -0.76 3.19 2.04", "Ga -3.34 0.02 1.93", "Ga -3.32 0.06 -2.07", "Ga 1.05 -3.30 1.97", "Ga 0.06 0.00 -4.00", "Ga 1.10 -3.31 -2.01", "Ga -2.31 -3.31 -0.06", "Ga -0.15 -0.10 4.05", "Ga 3.46 -0.07 -2.11", "As 2.90 2.46 1.86", "As -3.11 2.46 1.87"]}, "in_the_perfect_crystal": {"nearest_atoms": "4 As at 2.40 Å", "ang_off_its_site": 0.0, "host_atoms_that_moved_over_0.3_bonds": 0, "Lowdin_charge_e": 0.38, "moment_added_to_the_cell_muB": 0.0, "charge_correction_eV": 0.06, "atoms": ["Si 0.00 0.00 0.00", "As 0.00 2.40 0.00", "As -2.26 -0.80 0.00", "As 1.13 -0.80 -1.96", "As 1.13 -0.80 1.96", "Ga 3.49 0.02 -1.98", "Ga -1.17 3.26 -2.03", "Ga 3.49 0.02 1.98", "Ga -3.46 0.02 -2.03", "Ga 1.14 -3.29 -1.98", "Ga -1.17 3.26 2.03", "Ga 1.14 -3.29 1.98", "Ga 2.34 3.26 0.00", "Ga -3.46 0.02 2.03", "Ga -2.29 -3.29 0.00", "Ga -0.03 0.02 -4.01", "Ga -0.03 0.02 4.01"]}}, "notes_on_the_results": {"doubts": ["Atoms over two bonds from the defect moved by up to 1.3 Å, so the core has shifted or been rebuilt, and the value holds for one defect in each 16 Å of line."]}, "run_times": ["r²SCAN relaxation of the host alone in the dipole's cell, with a search for lower electronic states, in our DFT code (576 atoms): 49 s on one H100.", "a search of a defect's sites and shapes, with the learned potential PET-MAD, 2 runs (576 atoms): 178 to 375 s each on 16 vCPUs (AMD EPYC).", "r²SCAN relaxation of the defect in the dipole's cell, with a search for lower electronic states, in our DFT code, 18 runs (576 atoms): 42 to 117 s each on one H200.", "r²SCAN relaxation of the defect in the dipole's cell, with a search for lower electronic states, in our DFT code, 31 runs (576 atoms): 47 to 116 s each on one H100.", "relaxations with a learned potential, and not DFT, 8 runs (576 atoms): 4 to 13 s each on one shared H100.", "r²SCAN relaxation of the host after the guest has left, in the dipole's cell, with a search for lower electronic states, in our DFT code, 6 runs (576 atoms): 58 to 111 s each on one H100.", "HSE06 single point of the defect in the dipole's cell, with a search for lower electronic states, in our DFT code, 3 runs (576 atoms): 98 to 102 s each on one H100.", "HSE06 single point of the host alone in the dipole's cell, with a search for lower electronic states, in our DFT code (576 atoms): 87 s on one H200.", "r²SCAN relaxation of carriers that the clean core traps, in the dipole's cell, with a search for lower electronic states, in our DFT code, 2 runs (576 atoms): 57 to 72 s each on one H200.", "HSE06 single point of carriers that the clean core traps, in the dipole's cell, with a search for lower electronic states, in our DFT code (576 atoms): 92 s on one H200.", "dielectric-dependent r²SCAN hybrid single point of the defect in the dipole's cell, with a search for lower electronic states, in our DFT code (576 atoms): 132 s on one H100.", "dielectric-dependent r²SCAN hybrid single point of the host alone in the dipole's cell, with a search for lower electronic states, in our DFT code (576 atoms): 120 s on one H200.", "r²SCAN relaxation of the host alone in the perfect supercell, with a search for lower electronic states, in our DFT code (576 atoms): 41 s on one H100.", "r²SCAN relaxation of the defect in the perfect supercell, with a search for lower electronic states, in our DFT code, 6 runs (576 atoms): 44 to 122 s each on one H200.", "HSE06 single point of the defect in the perfect supercell, with a search for lower electronic states, in our DFT code (576 atoms): 89 s on one H200.", "HSE06 single point of the host alone in the perfect supercell, with a search for lower electronic states, in our DFT code (576 atoms): 87 s on one H200.", "dielectric-dependent r²SCAN hybrid single point of the defect in the perfect supercell, with a search for lower electronic states, in our DFT code (576 atoms): 124 s on one H200.", "dielectric-dependent r²SCAN hybrid single point of the host alone in the perfect supercell, with a search for lower electronic states, in our DFT code (576 atoms): 114 s on one H200."]}